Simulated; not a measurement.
{"formula": "BiIn3Te6", "space_group": "P2_1/m", "property": "point defect", "of": {"defect": "Te vacancy", "site": ["Te", "2e", 0.2067, 0.25, 0.5665]}, "method": {"name": "HSE06 supercell at one k-point, with the atoms held where r²SCAN+rVV10 left them after a search in PBEsol, and corrected for its size", "program": "VASP 6.6.1, with our DFT code for the band gap and the permittivities, and pydefect 0.10.1 for the correction", "known_error": "Seven anion vacancies' levels were 0.5 eV from measured ones on average; those tests had no host whose gap r²SCAN closes."}, "notes": ["The remaining notes are on the crystal's structure and ground state.", "Without spin–orbit coupling, the gap in r²SCAN+rVV10 of a compound of Pb, Bi or Po can be far wider than the real one, as it is in PbTe and Bi₂Te₃."], "caution": "Some of these results are doubtful; see the notes after them.", "values": {"host_band_gap_eV": 0.24, "stable_charges": [0], "further_charges_may_be_stable": true, "transition_levels": []}, "structure": {"cell": {"a": 12.458, "b": 4.265, "c": 13.889, "beta": 116.92}, "sites": [["Bi", "2e", 0.2268, 0.25, 0.2398], ["In", "2e", 0.2086, 0.25, 0.9373], ["In", "2e", 0.4576, 0.25, 0.6641], ["In", "2e", 0.8454, 0.25, 0.3108], ["Te", "2e", 0.0066, 0.25, 0.7225], ["Te", "2e", 0.2067, 0.25, 0.5665], ["Te", "2e", 0.4352, 0.25, 0.1875], ["Te", "2e", 0.6366, 0.25, 0.5903], ["Te", "2e", 0.6503, 0.25, 0.1016], ["Te", "2e", 0.8723, 0.25, 0.961]], "relaxed_in": "r²SCAN+rVV10", "starting_structure": "a calculated one from the Alexandria database"}, "ground_state": {"method": "r²SCAN+rVV10", "program": "our DFT code", "energy_above_hull_meV_per_atom": 69, "magnetic_order": "none"}, "notes_on_the_results": {"notes": ["Charges from +2 to 0 were calculated, in a supercell of 60 atoms whose images lie 12.5 Å apart. There, at one mean-value k-point, away from Γ, VASP relaxed nine defect structures with PBEsol, and then, with r²SCAN+rVV10, the best at each charge that the defect held. A relaxation stops, often at its first step in the second functional, once it is predicted to gain under 4 meV more in the first or 8 meV in the second, and that gain is counted. One that runs out of steps may have up to 50 meV left. The size correction (after Kumagai and Oba) uses a static permittivity of 19 to 107 by axis, from our DFT code's perturbation theory with r²SCAN. That functional gives this crystal a direct gap of only 0.51 eV, so the permittivity is a rough one, from a coarse k-mesh that avoids the points of high symmetry. Of three sites it is on the one that is lowest at a charge of +2, by 0.19 and 0.25 eV in PBEsol. Its other charges were started only there, and on another site its levels may differ. Of the six sites that Te has, only three were calculated.", "VASP then ran HSE06 on one of the defect's structures and on the perfect cell, with the atoms held. Those are the states that were stable in r²SCAN or might become so, and the hybrid hasn't tested any other charge. The valence-band top is the perfect cell's highest level, moved by r²SCAN's step from its k-point to the true top, and the gap of 0.2 eV is HSE06's by our DFT code. Spin–orbit coupling is left out, and may narrow that gap by up to about 1 eV.", "The defect is neutral at every Fermi level, with no level found in the gap. No positive state was found to be stable in the gap. No negative state was found to be stable in the gap.", "Counting from the valence-band top, the study from r²SCAN+rVV10's energies, in the same gap, has no level in the gap.", "At a charge of 0, its 3 nearest In (at first 2.79 to 2.98 Å away) move by up to 0.3 Å outwards and 0.6 Å inwards.", "No run was made at a negative charge, since the search stops where PBEsol shows no level of the defect's own for more electrons, so such a state isn't ruled out.", "The remaining notes are on the crystal's structure and ground state.", "Spin–orbit coupling takes the ground state's density of states at the Fermi level from 0.00 to 0.02 per eV per atom."]}, "run_times": {"this_property": ["Our DFT code, r²SCAN single point (20 atoms, 18 k-points): 22 s on 4 vCPUs (AMD EPYC).", "Our DFT code, r²SCAN single point (20 atoms, 70 k-points): 16 s on 16 vCPUs (AMD EPYC).", "Our DFT code, r²SCAN single point with band energies, 4 runs (20 atoms, 40 k-points): from 16 s (bands at 15 k-points) to 37 s (bands at 83 k-points) on 16 vCPUs (AMD EPYC), summing to 91 s.", "Our DFT code, HSE06 single point with band energies, 5 runs (20 atoms, 18 k-points): from 5.8 min (bands at 10 k-points) to 11 min (bands at 6 k-points) on 32 vCPUs, summing to 41 min.", "Our DFT code, r²SCAN single point with band energies (20 atoms, 48 k-points, bands at 4 k-points): 16 s on 16 vCPUs (AMD EPYC).", "Our DFT code, r²SCAN DFPT permittivity and Born charges with their ground state (20 atoms, 15 k-points): 6.9 min on 16 vCPUs (AMD EPYC).", "Our DFT code, r²SCAN DFPT Γ-point phonons with their ground state (20 atoms, 15 k-points): 40 min on 16 vCPUs (AMD EPYC).", "pydefect, finite-size charge corrections, 7 runs: 2 to 3 s each on 4 vCPUs, summing to 17 s.", "Its runs, timed or not, include those on the perfect crystal, and the semilocal search for the defect's structures."]}}